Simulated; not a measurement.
{"formula": "Rb4Ce3YS8", "space_group": "R-3m", "property": "magnetic ground state among collinear orders", "method": {"name": "r²SCAN+rVV10", "program": "dft", "known_error": "On compounds of Ce, Yb and the actinides in our tests, it told rightly whether a magnet has a net moment or is an antiferromagnet in 29 of 41, and gave moments to 30 of 43 that have no magnetic order. Its competing phases and elements may have used any of our builds. Put on one zero, their energies agreed within 0.13 meV per atom in nine of ten, but about one magnetic run in fifty ended in another state."}, "notes": ["The moments are spins alone, and a site's is that within a sphere whose radius is about 0.4 of its atom's shortest bond.", "r²SCAN leaves the 4f electron of trivalent Ce at the Fermi level, which can make an insulator a metal. A partly filled 4f shell has several states in r²SCAN, and a calculation can end in one that is up to 0.1 eV per atom above the lowest.", "Beside the open 4f shell of trivalent Ce, Eu or Yb, the gap in r²SCAN+rVV10 usually opens at the 4f levels, and was 4 to 8 times too narrow in our tests on five oxides.", "The moment on Ce is the spin alone, without the orbital moment, which opposes the spin and is usually larger."], "caution": "Some of these results are doubtful; see the notes after them.", "structure": {"cell": {"a": 8.39, "c": 22.817}, "sites": [["Rb", "3a", 0, 0, 0], ["Rb", "9e", 0.5, 0, 0], ["Ce", "9d", 0.5, 0, 0.5], ["Y", "3b", 0, 0, 0.5], ["S", "6c", 0, 0, 0.2333], ["S", "18h", 0.1621, 0.8379, 0.5657]], "relaxed_in": "r²SCAN+rVV10", "starting_structure": "a calculated one from the Alexandria database"}, "values": {"magnetic_order": "ferrimagnetic", "kind_of_order_is_decided_in_this_method": false, "net_moment_μB_per_formula_unit": 1.0, "magnetisation_T": 0.025, "site_moments_μB": {"Ce": [0.99, -0.99]}, "list_of_orders": [{"order": "spins opposed in none of the Ce–Ce pairs at 4.20 Å, none at 7.27 Å and all at 7.98 Å", "energy_meV_per_magnetic_atom": -75}, {"order": "the ground state's order (spins opposed in 2/3 of the Ce–Ce pairs at 4.20 Å, 2/3 at 7.27 Å and 2/3 at 7.98 Å)", "energy_meV_per_magnetic_atom": -75}, {"order": "spins opposed in 2/3 of the Ce–Ce pairs at 4.20 Å, 1/3 at 7.27 Å and 2/3 at 7.98 Å", "energy_meV_per_magnetic_atom": -75}, {"order": "spins opposed in 2/3 of the Ce–Ce pairs at 4.20 Å, 1/3 at 7.27 Å and 1/3 at 7.98 Å", "energy_meV_per_magnetic_atom": -75}, {"order": "parallel spins", "energy_meV_per_magnetic_atom": 0}]}, "ground_state": {"method": "r²SCAN+rVV10", "program": "dft", "energy_above_hull_meV_per_atom": 5}, "notes_on_the_results": {"notes": ["By their coarse meshes of k-points, the list's energies can be several meV off.", "The magnetic order is undecided, since the lowest states are too close to rank with confidence. One of them has opposed spins and no net moment, and the values are for another. Spins are opposed in 2/3 of the Ce–Ce pairs at 4.20 Å.", "This is the lowest state found from six collinear starts. The list's distances and energies, per Ce, are from rougher runs with fewer k-points, on the structure relaxed from parallel spins. With the full k-points, and relaxed only where that promised a gain, this state lies 76 meV per Ce below parallel spins. Relaxing this order promised next to no gain, so its structure is the one to which the parallel start relaxed. The order that is lowest in the list ends 0.3 meV per Ce above this one. The list leaves out the state without moments, which lies at +548.", "Started afresh as the opposed orders were, parallel spins lie at −75 meV per Ce too, with another filling of the orbitals. So the differences from parallel spins in the list aren't couplings of the spins, and the order is in doubt."]}}